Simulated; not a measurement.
{"series": "A film of a wurtzite-type crystal (0001), 8 cation planes thick, at the polar bulk's lattice, between Ti-ended TiN(111) electrodes, with 1/3 N removed for each outermost cation at the top face", "what_changes": "the film", "about": "These values are gathered from the members' own records, and the series may have further members that aren't given here. A pair of members is compared in the methods that have both. The methods disagree on it if two put it in opposite orders, each by more than any stated margin, and it's otherwise too close to tell if one is within that margin. Signs are counted likewise. A percentage is null where the mean size is within the margin. Agreement between methods doesn't show that they're right.", "quantities": [{"quantity": "the electron barrier at the top electrode, with the polarisation pointing towards it, with HSE06's band edges, in eV", "methods_and_checks": ["Each is a shorted, periodic stack at 0 K, relaxed in r²SCAN+rVV10 in VASP from one domain, with interfaces that the learned potential PET-MAD proposed. The other methods are single points on that structure. The electrodes are strained onto the film, by amounts and in cells that can differ between members. An alloy is one ordered arrangement. A stack with an electrode of pure Fe, Co or Ni has collinear spin, and any other has no spin, even if it's magnetic. A barrier is the distance from the Fermi level to the film's band edge, extrapolated to its outermost cations along the straight line of the electrostatic potential at its middle's atoms, whose slope is the field. In a polar (001) fluorite that line is fitted with a tail from each face, which falls to 31% a plane, so its field is the one that the middle would have without the faces' distortions. The values with HSE06's edges are r²SCAN+rVV10's, moved by HSE06's shift of the edge in the film's bulk, so for one bulk their changes are r²SCAN+rVV10's own. These ideal interfaces miss our marks against measured ones, which are rough, oxidised and full of defects. Our 52 barriers with HSE06's edges are a mean of 0.6 eV (28%) off, counting three that we couldn't calculate as wholly wrong, and their changes between electrodes 0.47 eV (94%), with 71% of signs right. In GaN the Fermi level always came out too near the valence band, by up to 1.2 eV. In our own tests, HSE06 in the whole stack differed from its edges alone by a mean of 0.15 eV, and by up to 0.7 (25%). An electrode twice as thick moved two stacks' barriers by up to 0.07 eV (3%), and Quantum ESPRESSO matched VASP's PBEsol barriers to a mean of 0.01 eV (under 1%). Faces of nearly the same energy can have very different barriers, and the search can miss a lower one. Between HfO₂, Hf₀.₅Zr₀.₅O₂ and ZrO₂ on one electrode, beyond the usual shift between those films, 30% of the barriers differed by over 0.25 eV (14% of their mean), and the worst by 2.5 eV, which can reverse the change on switching. So such a difference may come from the face that was found, and not from the film or electrode."], "members": [{"member": "AlN", "note": "Its cell has 25 Å², with an electrode strained by up to 4%. The film is reconstructed at the face that the polarisation points towards, which can move a barrier by several tenths of an eV. It has doubts on spin.", "HSE06's edges on r²SCAN+rVV10's line-up": 2.0}, {"member": "Al₀.₆₇Sc₀.₃₃N", "note": "Its cell has 28 Å², with an electrode strained by up to 6%. It has doubts on a band edge that may pin a lower method.", "HSE06's edges on r²SCAN+rVV10's line-up": 0.94}]}, {"quantity": "the electron barrier at the top electrode, with the polarisation pointing towards it, in eV", "methods_and_checks": ["Each is a shorted, periodic stack at 0 K, relaxed in r²SCAN+rVV10 in VASP from one domain, with interfaces that the learned potential PET-MAD proposed. The other methods are single points on that structure. The electrodes are strained onto the film, by amounts and in cells that can differ between members. An alloy is one ordered arrangement. A stack with an electrode of pure Fe, Co or Ni has collinear spin, and any other has no spin, even if it's magnetic. A barrier is the distance from the Fermi level to the film's band edge, extrapolated to its outermost cations along the straight line of the electrostatic potential at its middle's atoms, whose slope is the field. In a polar (001) fluorite that line is fitted with a tail from each face, which falls to 31% a plane, so its field is the one that the middle would have without the faces' distortions. These ideal interfaces miss our marks against measured ones, which are rough, oxidised and full of defects. Our 52 barriers with HSE06's edges are a mean of 0.6 eV (28%) off, counting three that we couldn't calculate as wholly wrong, and their changes between electrodes 0.47 eV (94%), with 71% of signs right. In GaN the Fermi level always came out too near the valence band, by up to 1.2 eV. In our own tests, HSE06 in the whole stack differed from its edges alone by a mean of 0.15 eV, and by up to 0.7 (25%). An electrode twice as thick moved two stacks' barriers by up to 0.07 eV (3%), and Quantum ESPRESSO matched VASP's PBEsol barriers to a mean of 0.01 eV (under 1%). Faces of nearly the same energy can have very different barriers, and the search can miss a lower one. Between HfO₂, Hf₀.₅Zr₀.₅O₂ and ZrO₂ on one electrode, beyond the usual shift between those films, 30% of the barriers differed by over 0.25 eV (14% of their mean), and the worst by 2.5 eV, which can reverse the change on switching. So such a difference may come from the face that was found, and not from the film or electrode."], "members": [{"member": "AlN", "note": "Its cell has 25 Å², with an electrode strained by up to 4%. The film is reconstructed at the face that the polarisation points towards, which can move a barrier by several tenths of an eV. It has doubts on spin.", "r²SCAN+rVV10": 1.91, "PBEsol": 1.5, "LDA": 1.58, "RPBE": 1.61, "TASK": 2.63}, {"member": "Al₀.₆₇Sc₀.₃₃N", "note": "Its cell has 28 Å², with an electrode strained by up to 6%. It has doubts on a band edge that may pin a lower method.", "r²SCAN+rVV10": 0.61, "PBEsol": 0.4, "LDA": 0.35, "RPBE": 0.51, "TASK": 0.87}], "agreement": {"margin": 0.05, "all methods": {"on_each_member's_sign": {"agree": 2, "disagree": 0}, "on_each_pair's_order": {"agree": 1, "disagree": 0}}, "PBEsol against r²SCAN+rVV10": {"on_each_member's_sign": {"agree": 2, "disagree": 0}, "on_each_pair's_order": {"agree": 1, "disagree": 0}, "mean_difference": -0.31, "mean_absolute_difference_as_percent_of_the_mean_size": 24.6, "mean_absolute_difference_in_changes_between_members_as_percent_of_their_mean_size": 15.4}, "LDA against r²SCAN+rVV10": {"on_each_member's_sign": {"agree": 2, "disagree": 0}, "on_each_pair's_order": {"agree": 1, "disagree": 0}, "mean_difference": -0.295, "mean_absolute_difference_as_percent_of_the_mean_size": 23.4, "mean_absolute_difference_in_changes_between_members_as_percent_of_their_mean_size": 5.4}, "RPBE against r²SCAN+rVV10": {"on_each_member's_sign": {"agree": 2, "disagree": 0}, "on_each_pair's_order": {"agree": 1, "disagree": 0}, "mean_difference": -0.2, "mean_absolute_difference_as_percent_of_the_mean_size": 15.9, "mean_absolute_difference_in_changes_between_members_as_percent_of_their_mean_size": 15.4}, "TASK against r²SCAN+rVV10": {"on_each_member's_sign": {"agree": 2, "disagree": 0}, "on_each_pair's_order": {"agree": 1, "disagree": 0}, "mean_difference": 0.49, "mean_absolute_difference_as_percent_of_the_mean_size": 38.9, "mean_absolute_difference_in_changes_between_members_as_percent_of_their_mean_size": 35.4}}}, {"quantity": "the electron barrier at the top electrode, with the polarisation pointing away from it, with HSE06's band edges, in eV", "methods_and_checks": ["Each is a shorted, periodic stack at 0 K, relaxed in r²SCAN+rVV10 in VASP from one domain, with interfaces that the learned potential PET-MAD proposed. The other methods are single points on that structure. The electrodes are strained onto the film, by amounts and in cells that can differ between members. An alloy is one ordered arrangement. A stack with an electrode of pure Fe, Co or Ni has collinear spin, and any other has no spin, even if it's magnetic. A barrier is the distance from the Fermi level to the film's band edge, extrapolated to its outermost cations along the straight line of the electrostatic potential at its middle's atoms, whose slope is the field. In a polar (001) fluorite that line is fitted with a tail from each face, which falls to 31% a plane, so its field is the one that the middle would have without the faces' distortions. The values with HSE06's edges are r²SCAN+rVV10's, moved by HSE06's shift of the edge in the film's bulk, so for one bulk their changes are r²SCAN+rVV10's own. These ideal interfaces miss our marks against measured ones, which are rough, oxidised and full of defects. Our 52 barriers with HSE06's edges are a mean of 0.6 eV (28%) off, counting three that we couldn't calculate as wholly wrong, and their changes between electrodes 0.47 eV (94%), with 71% of signs right. In GaN the Fermi level always came out too near the valence band, by up to 1.2 eV. In our own tests, HSE06 in the whole stack differed from its edges alone by a mean of 0.15 eV, and by up to 0.7 (25%). An electrode twice as thick moved two stacks' barriers by up to 0.07 eV (3%), and Quantum ESPRESSO matched VASP's PBEsol barriers to a mean of 0.01 eV (under 1%). Faces of nearly the same energy can have very different barriers, and the search can miss a lower one. Between HfO₂, Hf₀.₅Zr₀.₅O₂ and ZrO₂ on one electrode, beyond the usual shift between those films, 30% of the barriers differed by over 0.25 eV (14% of their mean), and the worst by 2.5 eV, which can reverse the change on switching. So such a difference may come from the face that was found, and not from the film or electrode."], "members": [{"member": "AlN", "note": "Its cell has 25 Å², with an electrode strained by up to 4%. The film is reconstructed at the face that the polarisation points towards, which can move a barrier by several tenths of an eV. It has doubts on spin.", "HSE06's edges on r²SCAN+rVV10's line-up": 1.3}, {"member": "Al₀.₆₇Sc₀.₃₃N", "note": "Its cell has 28 Å², with an electrode strained by up to 6%. It has doubts on a band edge that may pin a lower method.", "HSE06's edges on r²SCAN+rVV10's line-up": 0.77}]}, {"quantity": "the electron barrier at the top electrode, with the polarisation pointing away from it, in eV", "methods_and_checks": ["Each is a shorted, periodic stack at 0 K, relaxed in r²SCAN+rVV10 in VASP from one domain, with interfaces that the learned potential PET-MAD proposed. The other methods are single points on that structure. The electrodes are strained onto the film, by amounts and in cells that can differ between members. An alloy is one ordered arrangement. A stack with an electrode of pure Fe, Co or Ni has collinear spin, and any other has no spin, even if it's magnetic. A barrier is the distance from the Fermi level to the film's band edge, extrapolated to its outermost cations along the straight line of the electrostatic potential at its middle's atoms, whose slope is the field. In a polar (001) fluorite that line is fitted with a tail from each face, which falls to 31% a plane, so its field is the one that the middle would have without the faces' distortions. These ideal interfaces miss our marks against measured ones, which are rough, oxidised and full of defects. Our 52 barriers with HSE06's edges are a mean of 0.6 eV (28%) off, counting three that we couldn't calculate as wholly wrong, and their changes between electrodes 0.47 eV (94%), with 71% of signs right. In GaN the Fermi level always came out too near the valence band, by up to 1.2 eV. In our own tests, HSE06 in the whole stack differed from its edges alone by a mean of 0.15 eV, and by up to 0.7 (25%). An electrode twice as thick moved two stacks' barriers by up to 0.07 eV (3%), and Quantum ESPRESSO matched VASP's PBEsol barriers to a mean of 0.01 eV (under 1%). Faces of nearly the same energy can have very different barriers, and the search can miss a lower one. Between HfO₂, Hf₀.₅Zr₀.₅O₂ and ZrO₂ on one electrode, beyond the usual shift between those films, 30% of the barriers differed by over 0.25 eV (14% of their mean), and the worst by 2.5 eV, which can reverse the change on switching. So such a difference may come from the face that was found, and not from the film or electrode."], "members": [{"member": "AlN", "note": "Its cell has 25 Å², with an electrode strained by up to 4%. The film is reconstructed at the face that the polarisation points towards, which can move a barrier by several tenths of an eV. It has doubts on spin.", "r²SCAN+rVV10": 1.21, "PBEsol": 0.87, "LDA": 0.95, "RPBE": 0.95, "TASK": 1.84}, {"member": "Al₀.₆₇Sc₀.₃₃N", "note": "Its cell has 28 Å², with an electrode strained by up to 6%. It has doubts on a band edge that may pin a lower method.", "r²SCAN+rVV10": 0.43, "PBEsol": 0.27, "LDA": 0.23, "RPBE": 0.36, "TASK": 0.66}], "agreement": {"margin": 0.05, "all methods": {"on_each_member's_sign": {"agree": 2, "disagree": 0}, "on_each_pair's_order": {"agree": 1, "disagree": 0}}, "PBEsol against r²SCAN+rVV10": {"on_each_member's_sign": {"agree": 2, "disagree": 0}, "on_each_pair's_order": {"agree": 1, "disagree": 0}, "mean_difference": -0.25, "mean_absolute_difference_as_percent_of_the_mean_size": 30.5, "mean_absolute_difference_in_changes_between_members_as_percent_of_their_mean_size": 23.1}, "LDA against r²SCAN+rVV10": {"on_each_member's_sign": {"agree": 2, "disagree": 0}, "on_each_pair's_order": {"agree": 1, "disagree": 0}, "mean_difference": -0.23, "mean_absolute_difference_as_percent_of_the_mean_size": 28.0, "mean_absolute_difference_in_changes_between_members_as_percent_of_their_mean_size": 7.7}, "RPBE against r²SCAN+rVV10": {"on_each_member's_sign": {"agree": 2, "disagree": 0}, "on_each_pair's_order": {"agree": 1, "disagree": 0}, "mean_difference": -0.165, "mean_absolute_difference_as_percent_of_the_mean_size": 20.1, "mean_absolute_difference_in_changes_between_members_as_percent_of_their_mean_size": 24.4}, "TASK against r²SCAN+rVV10": {"on_each_member's_sign": {"agree": 2, "disagree": 0}, "on_each_pair's_order": {"agree": 1, "disagree": 0}, "mean_difference": 0.43, "mean_absolute_difference_as_percent_of_the_mean_size": 52.4, "mean_absolute_difference_in_changes_between_members_as_percent_of_their_mean_size": 51.3}}}, {"quantity": "the upward polarisation in the film's middle, as a share of the bulk's at the same strain, after relaxing from the upward state", "methods_and_checks": ["Each is a shorted, periodic stack at 0 K, relaxed in r²SCAN+rVV10 in VASP from one domain, with interfaces that the learned potential PET-MAD proposed. The other methods are single points on that structure. The electrodes are strained onto the film, by amounts and in cells that can differ between members. An alloy is one ordered arrangement. A stack with an electrode of pure Fe, Co or Ni has collinear spin, and any other has no spin, even if it's magnetic. The barriers' changes on switching also miss our mark. Eight are a mean of 0.7 eV (130%) from measured ones, which is worse than guessing no change. SrRuO₃'s screening length on BaTiO₃ is 2.1 and 3.4 times two measured ones. An electrode twice as thick moved two stacks' changes by 0.05 eV (14 and 10%). Faces of nearly the same energy can have very different barriers, and the search can miss a lower one. Between HfO₂, Hf₀.₅Zr₀.₅O₂ and ZrO₂ on one electrode, beyond the usual shift between those films, 30% of the barriers differed by over 0.25 eV (14% of their mean), and the worst by 2.5 eV, which can reverse the change on switching. So such a difference may come from the face that was found, and not from the film or electrode."], "members": [{"member": "AlN", "note": "Its cell has 25 Å², with an electrode strained by up to 4%. The film is reconstructed at the face that the polarisation points towards, which can move a barrier by several tenths of an eV. It has doubts on spin.", "r²SCAN+rVV10": 1.0}, {"member": "Al₀.₆₇Sc₀.₃₃N", "note": "Its cell has 28 Å², with an electrode strained by up to 6%. It has doubts on a band edge that may pin a lower method.", "r²SCAN+rVV10": 1.0}]}, {"quantity": "the downward polarisation in the film's middle, as a share of the bulk's at the same strain, after relaxing from the downward state", "methods_and_checks": ["Each is a shorted, periodic stack at 0 K, relaxed in r²SCAN+rVV10 in VASP from one domain, with interfaces that the learned potential PET-MAD proposed. The other methods are single points on that structure. The electrodes are strained onto the film, by amounts and in cells that can differ between members. An alloy is one ordered arrangement. A stack with an electrode of pure Fe, Co or Ni has collinear spin, and any other has no spin, even if it's magnetic. The barriers' changes on switching also miss our mark. Eight are a mean of 0.7 eV (130%) from measured ones, which is worse than guessing no change. SrRuO₃'s screening length on BaTiO₃ is 2.1 and 3.4 times two measured ones. An electrode twice as thick moved two stacks' changes by 0.05 eV (14 and 10%). Faces of nearly the same energy can have very different barriers, and the search can miss a lower one. Between HfO₂, Hf₀.₅Zr₀.₅O₂ and ZrO₂ on one electrode, beyond the usual shift between those films, 30% of the barriers differed by over 0.25 eV (14% of their mean), and the worst by 2.5 eV, which can reverse the change on switching. So such a difference may come from the face that was found, and not from the film or electrode."], "members": [{"member": "AlN", "note": "Its cell has 25 Å², with an electrode strained by up to 4%. The film is reconstructed at the face that the polarisation points towards, which can move a barrier by several tenths of an eV. It has doubts on spin.", "r²SCAN+rVV10": 1.02}, {"member": "Al₀.₆₇Sc₀.₃₃N", "note": "Its cell has 28 Å², with an electrode strained by up to 6%. It has doubts on a band edge that may pin a lower method.", "r²SCAN+rVV10": 1.07}]}, {"quantity": "the top electrode's electron barrier with the polarisation pointing away from it, less that with it pointing towards it, in eV", "methods_and_checks": ["Each is a shorted, periodic stack at 0 K, relaxed in r²SCAN+rVV10 in VASP from one domain, with interfaces that the learned potential PET-MAD proposed. The other methods are single points on that structure. The electrodes are strained onto the film, by amounts and in cells that can differ between members. An alloy is one ordered arrangement. A stack with an electrode of pure Fe, Co or Ni has collinear spin, and any other has no spin, even if it's magnetic. A barrier is the distance from the Fermi level to the film's band edge, extrapolated to its outermost cations along the straight line of the electrostatic potential at its middle's atoms, whose slope is the field. In a polar (001) fluorite that line is fitted with a tail from each face, which falls to 31% a plane, so its field is the one that the middle would have without the faces' distortions. A cubic electrode on a perovskite starts from one registry in both polarities, and otherwise each polarity has its own lowest interfaces. A change in their bonding can outweigh the imperfect screening, and reverse the sign. The barriers' changes on switching also miss our mark. Eight are a mean of 0.7 eV (130%) from measured ones, which is worse than guessing no change. SrRuO₃'s screening length on BaTiO₃ is 2.1 and 3.4 times two measured ones. An electrode twice as thick moved two stacks' changes by 0.05 eV (14 and 10%). Faces of nearly the same energy can have very different barriers, and the search can miss a lower one. Between HfO₂, Hf₀.₅Zr₀.₅O₂ and ZrO₂ on one electrode, beyond the usual shift between those films, 30% of the barriers differed by over 0.25 eV (14% of their mean), and the worst by 2.5 eV, which can reverse the change on switching. So such a difference may come from the face that was found, and not from the film or electrode."], "members": [{"member": "AlN", "note": "Its cell has 25 Å², with an electrode strained by up to 4%. The film is reconstructed at the face that the polarisation points towards, which can move a barrier by several tenths of an eV. It has doubts on spin.", "r²SCAN+rVV10": -0.7, "PBEsol": -0.64, "LDA": -0.64, "RPBE": -0.65, "TASK": -0.79}, {"member": "Al₀.₆₇Sc₀.₃₃N", "note": "Its cell has 28 Å², with an electrode strained by up to 6%. It has doubts on a band edge that may pin a lower method.", "r²SCAN+rVV10": -0.17, "PBEsol": -0.13, "LDA": -0.12, "RPBE": -0.15, "TASK": -0.2}], "agreement": {"margin": 0.05, "all methods": {"on_each_member's_sign": {"agree": 2, "disagree": 0}, "on_each_pair's_order": {"agree": 1, "disagree": 0}}, "PBEsol against r²SCAN+rVV10": {"on_each_member's_sign": {"agree": 2, "disagree": 0}, "on_each_pair's_order": {"agree": 1, "disagree": 0}, "mean_difference": 0.05, "mean_absolute_difference_as_percent_of_the_mean_size": 11.5, "mean_absolute_difference_in_changes_between_members_as_percent_of_their_mean_size": 3.8}, "LDA against r²SCAN+rVV10": {"on_each_member's_sign": {"agree": 2, "disagree": 0}, "on_each_pair's_order": {"agree": 1, "disagree": 0}, "mean_difference": 0.055, "mean_absolute_difference_as_percent_of_the_mean_size": 12.6, "mean_absolute_difference_in_changes_between_members_as_percent_of_their_mean_size": 1.9}, "RPBE against r²SCAN+rVV10": {"on_each_member's_sign": {"agree": 2, "disagree": 0}, "on_each_pair's_order": {"agree": 1, "disagree": 0}, "mean_difference": 0.035, "mean_absolute_difference_as_percent_of_the_mean_size": 8.0, "mean_absolute_difference_in_changes_between_members_as_percent_of_their_mean_size": 5.7}, "TASK against r²SCAN+rVV10": {"on_each_member's_sign": {"agree": 2, "disagree": 0}, "on_each_pair's_order": {"agree": 1, "disagree": 0}, "mean_difference": -0.06, "mean_absolute_difference_as_percent_of_the_mean_size": 13.8, "mean_absolute_difference_in_changes_between_members_as_percent_of_their_mean_size": 11.3}}}, {"quantity": "the top electrode's effective screening length, in Å", "methods_and_checks": ["Each is a shorted, periodic stack at 0 K, relaxed in r²SCAN+rVV10 in VASP from one domain, with interfaces that the learned potential PET-MAD proposed. The other methods are single points on that structure. The electrodes are strained onto the film, by amounts and in cells that can differ between members. An alloy is one ordered arrangement. A stack with an electrode of pure Fe, Co or Ni has collinear spin, and any other has no spin, even if it's magnetic. A barrier is the distance from the Fermi level to the film's band edge, extrapolated to its outermost cations along the straight line of the electrostatic potential at its middle's atoms, whose slope is the field. In a polar (001) fluorite that line is fitted with a tail from each face, which falls to 31% a plane, so its field is the one that the middle would have without the faces' distortions. The effective screening length is ε₀ times the barrier's change on switching, over the displacement field's. A cubic electrode on a perovskite starts from one registry in both polarities, and otherwise each polarity has its own lowest interfaces. A change in their bonding can outweigh the imperfect screening, and reverse the sign. The barriers' changes on switching also miss our mark. Eight are a mean of 0.7 eV (130%) from measured ones, which is worse than guessing no change. SrRuO₃'s screening length on BaTiO₃ is 2.1 and 3.4 times two measured ones. An electrode twice as thick moved two stacks' changes by 0.05 eV (14 and 10%). Faces of nearly the same energy can have very different barriers, and the search can miss a lower one. Between HfO₂, Hf₀.₅Zr₀.₅O₂ and ZrO₂ on one electrode, beyond the usual shift between those films, 30% of the barriers differed by over 0.25 eV (14% of their mean), and the worst by 2.5 eV, which can reverse the change on switching. So such a difference may come from the face that was found, and not from the film or electrode."], "members": [{"member": "AlN", "note": "Its cell has 25 Å², with an electrode strained by up to 4%. The film is reconstructed at the face that the polarisation points towards, which can move a barrier by several tenths of an eV. It has doubts on spin.", "r²SCAN+rVV10": -0.022}, {"member": "Al₀.₆₇Sc₀.₃₃N", "note": "Its cell has 28 Å², with an electrode strained by up to 6%. It has doubts on a band edge that may pin a lower method.", "r²SCAN+rVV10": -0.007}]}, {"quantity": "the built-in voltage, as the top's electron barrier less the bottom's at no displacement field, in V", "methods_and_checks": ["Each is a shorted, periodic stack at 0 K, relaxed in r²SCAN+rVV10 in VASP from one domain, with interfaces that the learned potential PET-MAD proposed. The other methods are single points on that structure. The electrodes are strained onto the film, by amounts and in cells that can differ between members. An alloy is one ordered arrangement. A stack with an electrode of pure Fe, Co or Ni has collinear spin, and any other has no spin, even if it's magnetic. A barrier is the distance from the Fermi level to the film's band edge, extrapolated to its outermost cations along the straight line of the electrostatic potential at its middle's atoms, whose slope is the field. In a polar (001) fluorite that line is fitted with a tail from each face, which falls to 31% a plane, so its field is the one that the middle would have without the faces' distortions. The four built-in voltages that we checked against measurements were a mean of 1.3 V (about 190%) off, and two had the wrong sign. Faces of nearly the same energy can have very different barriers, and the search can miss a lower one. Between HfO₂, Hf₀.₅Zr₀.₅O₂ and ZrO₂ on one electrode, beyond the usual shift between those films, 30% of the barriers differed by over 0.25 eV (14% of their mean), and the worst by 2.5 eV, which can reverse the change on switching. So such a difference may come from the face that was found, and not from the film or electrode."], "members": [{"member": "AlN", "note": "Its cell has 25 Å², with an electrode strained by up to 4%. The film is reconstructed at the face that the polarisation points towards, which can move a barrier by several tenths of an eV. It has doubts on spin.", "r²SCAN+rVV10": -0.73, "PBEsol": -0.75, "LDA": -0.78, "RPBE": -0.72, "TASK": -0.74}, {"member": "Al₀.₆₇Sc₀.₃₃N", "note": "Its cell has 28 Å², with an electrode strained by up to 6%. It has doubts on a band edge that may pin a lower method.", "r²SCAN+rVV10": -0.66, "PBEsol": -0.64, "LDA": -0.64, "RPBE": -0.63, "TASK": -0.7}], "agreement": {"margin": 0.05, "all methods": {"on_each_member's_sign": {"agree": 2, "disagree": 0}, "on_each_pair's_order": {"agree": 0, "disagree": 0, "too_close_to_tell": 1}}, "PBEsol against r²SCAN+rVV10": {"on_each_member's_sign": {"agree": 2, "disagree": 0}, "on_each_pair's_order": {"agree": 1, "disagree": 0}, "mean_difference": 0.0, "mean_absolute_difference_as_percent_of_the_mean_size": 2.9, "mean_absolute_difference_in_changes_between_members_as_percent_of_their_mean_size": 57.1}, "LDA against r²SCAN+rVV10": {"on_each_member's_sign": {"agree": 2, "disagree": 0}, "on_each_pair's_order": {"agree": 1, "disagree": 0}, "mean_difference": -0.015, "mean_absolute_difference_as_percent_of_the_mean_size": 5.0, "mean_absolute_difference_in_changes_between_members_as_percent_of_their_mean_size": 100.0}, "RPBE against r²SCAN+rVV10": {"on_each_member's_sign": {"agree": 2, "disagree": 0}, "on_each_pair's_order": {"agree": 1, "disagree": 0}, "mean_difference": 0.02, "mean_absolute_difference_as_percent_of_the_mean_size": 2.9, "mean_absolute_difference_in_changes_between_members_as_percent_of_their_mean_size": 28.6}, "TASK against r²SCAN+rVV10": {"on_each_member's_sign": {"agree": 2, "disagree": 0}, "on_each_pair's_order": {"agree": 0, "disagree": 0, "too_close_to_tell": 1}, "mean_difference": -0.025, "mean_absolute_difference_as_percent_of_the_mean_size": 3.6, "mean_absolute_difference_in_changes_between_members_as_percent_of_their_mean_size": 42.9}}}, {"quantity": "the energy polarised upwards less downwards, in J/m²", "methods_and_checks": ["Each is a shorted, periodic stack at 0 K, relaxed in r²SCAN+rVV10 in VASP from one domain, with interfaces that the learned potential PET-MAD proposed. The other methods are single points on that structure. The electrodes are strained onto the film, by amounts and in cells that can differ between members. An alloy is one ordered arrangement. A stack with an electrode of pure Fe, Co or Ni has collinear spin, and any other has no spin, even if it's magnetic. These energies have no measured values to be checked against. Faces of nearly the same energy can have very different barriers, and the search can miss a lower one. Between HfO₂, Hf₀.₅Zr₀.₅O₂ and ZrO₂ on one electrode, beyond the usual shift between those films, 30% of the barriers differed by over 0.25 eV (14% of their mean), and the worst by 2.5 eV, which can reverse the change on switching. So such a difference may come from the face that was found, and not from the film or electrode."], "members": [{"member": "AlN", "note": "Its cell has 25 Å², with an electrode strained by up to 4%. The film is reconstructed at the face that the polarisation points towards, which can move a barrier by several tenths of an eV. It has doubts on spin.", "r²SCAN+rVV10": 0.12, "PBEsol": 0.14, "LDA": 0.16, "RPBE": -0.04}, {"member": "Al₀.₆₇Sc₀.₃₃N", "note": "Its cell has 28 Å², with an electrode strained by up to 6%. It has doubts on a band edge that may pin a lower method.", "r²SCAN+rVV10": 0.02, "PBEsol": -0.01, "LDA": -0.06, "RPBE": 0.06}], "agreement": {"margin": 0.03, "all methods": {"on_each_member's_sign": {"agree": 0, "disagree": 2}, "on_each_pair's_order": {"agree": 0, "disagree": 1}}, "PBEsol against r²SCAN+rVV10": {"on_each_member's_sign": {"agree": 1, "disagree": 0, "too_close_to_tell": 1}, "on_each_pair's_order": {"agree": 1, "disagree": 0}, "mean_difference": -0.005, "mean_absolute_difference_as_percent_of_the_mean_size": 35.7, "mean_absolute_difference_in_changes_between_members_as_percent_of_their_mean_size": 50.0}, "LDA against r²SCAN+rVV10": {"on_each_member's_sign": {"agree": 1, "disagree": 0, "too_close_to_tell": 1}, "on_each_pair's_order": {"agree": 1, "disagree": 0}, "mean_difference": -0.02, "mean_absolute_difference_as_percent_of_the_mean_size": 85.7, "mean_absolute_difference_in_changes_between_members_as_percent_of_their_mean_size": 120.0}, "RPBE against r²SCAN+rVV10": {"on_each_member's_sign": {"agree": 0, "disagree": 1, "too_close_to_tell": 1}, "on_each_pair's_order": {"agree": 0, "disagree": 1}, "mean_difference": -0.06, "mean_absolute_difference_as_percent_of_the_mean_size": 142.9, "mean_absolute_difference_in_changes_between_members_as_percent_of_their_mean_size": 200.0}}}, {"quantity": "the energy of the change, with the film polarised upwards, in eV for each atom or OH added, removed or replaced, against the gases' molecules", "methods_and_checks": ["Each is a shorted, periodic stack at 0 K, relaxed in r²SCAN+rVV10 in VASP from one domain, with interfaces that the learned potential PET-MAD proposed. The other methods are single points on that structure. The electrodes are strained onto the film, by amounts and in cells that can differ between members. An alloy is one ordered arrangement. A stack with an electrode of pure Fe, Co or Ni has collinear spin, and any other has no spin, even if it's magnetic. These energies have no measured values to be checked against. Faces of nearly the same energy can have very different barriers, and the search can miss a lower one. Between HfO₂, Hf₀.₅Zr₀.₅O₂ and ZrO₂ on one electrode, beyond the usual shift between those films, 30% of the barriers differed by over 0.25 eV (14% of their mean), and the worst by 2.5 eV, which can reverse the change on switching. So such a difference may come from the face that was found, and not from the film or electrode."], "members": [{"member": "AlN", "note": "Its cell has 25 Å², with an electrode strained by up to 4%. The film is reconstructed at the face that the polarisation points towards, which can move a barrier by several tenths of an eV. It has doubts on spin.", "r²SCAN+rVV10": 4.3, "PBEsol": 3.68, "LDA": 4.13, "RPBE": 3.14}, {"member": "Al₀.₆₇Sc₀.₃₃N", "note": "Its cell has 28 Å², with an electrode strained by up to 6%. It has doubts on a band edge that may pin a lower method.", "r²SCAN+rVV10": 3.48, "PBEsol": 3.03, "LDA": 3.44, "RPBE": 2.54}], "agreement": {"margin": 0.05, "all methods": {"on_each_member's_sign": {"agree": 2, "disagree": 0}, "on_each_pair's_order": {"agree": 1, "disagree": 0}}, "PBEsol against r²SCAN+rVV10": {"on_each_member's_sign": {"agree": 2, "disagree": 0}, "on_each_pair's_order": {"agree": 1, "disagree": 0}, "mean_difference": -0.535, "mean_absolute_difference_as_percent_of_the_mean_size": 13.8, "mean_absolute_difference_in_changes_between_members_as_percent_of_their_mean_size": 20.7}, "LDA against r²SCAN+rVV10": {"on_each_member's_sign": {"agree": 2, "disagree": 0}, "on_each_pair's_order": {"agree": 1, "disagree": 0}, "mean_difference": -0.105, "mean_absolute_difference_as_percent_of_the_mean_size": 2.7, "mean_absolute_difference_in_changes_between_members_as_percent_of_their_mean_size": 15.9}, "RPBE against r²SCAN+rVV10": {"on_each_member's_sign": {"agree": 2, "disagree": 0}, "on_each_pair's_order": {"agree": 1, "disagree": 0}, "mean_difference": -1.05, "mean_absolute_difference_as_percent_of_the_mean_size": 27.0, "mean_absolute_difference_in_changes_between_members_as_percent_of_their_mean_size": 26.8}}}, {"quantity": "the energy of the change, with the film polarised downwards, in eV for each atom or OH added, removed or replaced, against the gases' molecules", "methods_and_checks": ["Each is a shorted, periodic stack at 0 K, relaxed in r²SCAN+rVV10 in VASP from one domain, with interfaces that the learned potential PET-MAD proposed. The other methods are single points on that structure. The electrodes are strained onto the film, by amounts and in cells that can differ between members. An alloy is one ordered arrangement. A stack with an electrode of pure Fe, Co or Ni has collinear spin, and any other has no spin, even if it's magnetic. These energies have no measured values to be checked against. Faces of nearly the same energy can have very different barriers, and the search can miss a lower one. Between HfO₂, Hf₀.₅Zr₀.₅O₂ and ZrO₂ on one electrode, beyond the usual shift between those films, 30% of the barriers differed by over 0.25 eV (14% of their mean), and the worst by 2.5 eV, which can reverse the change on switching. So such a difference may come from the face that was found, and not from the film or electrode."], "members": [{"member": "AlN", "note": "Its cell has 25 Å², with an electrode strained by up to 4%. The film is reconstructed at the face that the polarisation points towards, which can move a barrier by several tenths of an eV. It has doubts on spin.", "r²SCAN+rVV10": 4.12, "PBEsol": 3.46, "LDA": 3.88, "RPBE": 3.2}, {"member": "Al₀.₆₇Sc₀.₃₃N", "note": "Its cell has 28 Å², with an electrode strained by up to 6%. It has doubts on a band edge that may pin a lower method.", "r²SCAN+rVV10": 3.45, "PBEsol": 3.05, "LDA": 3.54, "RPBE": 2.44}], "agreement": {"margin": 0.05, "all methods": {"on_each_member's_sign": {"agree": 2, "disagree": 0}, "on_each_pair's_order": {"agree": 1, "disagree": 0}}, "PBEsol against r²SCAN+rVV10": {"on_each_member's_sign": {"agree": 2, "disagree": 0}, "on_each_pair's_order": {"agree": 1, "disagree": 0}, "mean_difference": -0.53, "mean_absolute_difference_as_percent_of_the_mean_size": 14.0, "mean_absolute_difference_in_changes_between_members_as_percent_of_their_mean_size": 38.8}, "LDA against r²SCAN+rVV10": {"on_each_member's_sign": {"agree": 2, "disagree": 0}, "on_each_pair's_order": {"agree": 1, "disagree": 0}, "mean_difference": -0.075, "mean_absolute_difference_as_percent_of_the_mean_size": 4.4, "mean_absolute_difference_in_changes_between_members_as_percent_of_their_mean_size": 49.3}, "RPBE against r²SCAN+rVV10": {"on_each_member's_sign": {"agree": 2, "disagree": 0}, "on_each_pair's_order": {"agree": 1, "disagree": 0}, "mean_difference": -0.965, "mean_absolute_difference_as_percent_of_the_mean_size": 25.5, "mean_absolute_difference_in_changes_between_members_as_percent_of_their_mean_size": 13.4}}}]}